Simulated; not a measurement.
{"formula": "Ca2Cu7In12", "space_group": "P-3", "property": "Bader charges", "method": {"name": "r²SCAN, with Bader's analysis of the density", "program": "our DFT code", "known_error": "In our tests on over 100 crystals, our DFT code's and VASP's mean charges of an element differed by 0.01 e in the median, and by about 0.3 e at most, in perchlorates, where our DFT code's match a calculation with all the electrons."}, "notes": ["Sites are numbered by element in the order of the structure's list, and are given only where an element's atoms differ by 0.05 e or more.", "A Bader charge is not an oxidation state: in a salt it's usually smaller, and in an alloy it also counts how the atoms share the space.", "Our own script averages the atoms' charges, and gives any maximum of the density on a bond between two like atoms of a non-metal or metalloid to those atoms.", "Electrons between the atoms, as in an electride, count as an atom's unless the density has a maximum there."], "structure": {"cell": {"a": 10.856, "c": 4.244}, "sites": [["Ca", "2d", "1/3", "2/3", 0.2385], ["Cu", "1a", 0, 0, 0], ["Cu", "6g", 0.1242, 0.4134, 0.7426], ["In", "6g", 0.0585, 0.6165, 0.7493], ["In", "6g", 0.1151, 0.8518, 0.2476]], "relaxed_in": "r²SCAN", "starting_structure": "a calculated one from the Alexandria database"}, "values": {"mean_charges_e": {"Ca": 1.42, "Cu": -0.51, "In": 0.06}, "charges_of_unlike_sites_e": {"Cu1": -0.35, "Cu2": -0.54, "In1": -0.06, "In2": 0.19}, "mean_basin_volumes_Å3": {"Ca": 15.5, "Cu": 18.3, "In": 22.8}}, "ground_state": {"method": "r²SCAN", "program": "our DFT code", "energy_above_hull_meV_per_atom": 73, "magnetic_order": "none"}, "run_times": {"this_property": ["Our DFT code, r²SCAN single point with Bader charges (21 atoms, 300 k-points): 80 s on 16 vCPUs (Intel Xeon)."]}}